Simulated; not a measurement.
{"formula": "ScCrO2Cl2", "space_group": "Pmm2", "property": "electric field gradients and quadrupole couplings", "method": {"name": "r²SCAN+U+rVV10 (U = 1 eV on Cr)", "program": "dft", "known_error": "In our tests on 74 crystals, none a known magnet or with a U, 83 quadrupole couplings lay typically 10% from the measured ones, but small ones can be far off, and in four salts with nearly degenerate d orbitals Fe's Mössbauer splittings were mostly 1.6 to 3 times too large."}, "notes": ["The gradients are for atoms at rest. Vzz is the tensor's principal value of largest size. A coupling is the size of eQVzz/h, for the isotope's tabulated quadrupole moment Q (Stone, IAEA, INDC(NDS)-0833, 2021). A site's number counts its element's sites in the structure's order.", "The gradients are those of the magnetic state, whose order, uneven filling of the orbitals or slight distortion can give a site a gradient or an asymmetry that the structure's symmetry forbids. Where it makes a site's atoms differ, the largest is given. An NQR line leaves out the hyperfine field of that order, which would split it.", "The remaining notes are on the crystal's structure and ground state.", "In our tests on oxides, the gap in r²SCAN with a U missed measured ones by 0.5 eV on average, and was about as often too wide as too narrow.", "r²SCAN+U+rVV10 can choose the wrong magnetic order, or give one to a crystal that really has none."], "caution": "The crystal's structure or ground state is in some doubt; see the notes after the results.", "values": {"sites": {"Sc": {"Vzz_1e21_V_per_m2": -2.36, "asymmetry": 0.32, "isotope": "45Sc", "quadrupole_coupling_size_MHz": 12.6, "highest_NQR_line_MHz": 2.67}, "Cr": {"Vzz_1e21_V_per_m2": -2.36, "asymmetry": 0.43, "isotope": "53Cr", "quadrupole_coupling_size_MHz": 8.55, "highest_NQR_line_MHz": 4.4}, "O1": {"Vzz_1e21_V_per_m2": 4.59, "asymmetry": 0.48, "isotope": "17O", "quadrupole_coupling_size_MHz": 2.84, "highest_NQR_line_MHz": 0.819}, "O2": {"Vzz_1e21_V_per_m2": 4.68, "asymmetry": 0.69, "isotope": "17O", "quadrupole_coupling_size_MHz": 2.9, "highest_NQR_line_MHz": 0.807}, "Cl1": {"Vzz_1e21_V_per_m2": -11.4, "asymmetry": 0.33, "Vzz_axis": "along b", "isotope": "35Cl", "quadrupole_coupling_size_MHz": 22.4, "highest_NQR_line_MHz": 11.4}, "Cl2": {"Vzz_1e21_V_per_m2": -2.47, "asymmetry": 0.51, "Vzz_axis": "along b", "isotope": "35Cl", "quadrupole_coupling_size_MHz": 4.88, "highest_NQR_line_MHz": 2.54}}}, "structure": {"cell": {"a": 3.324, "b": 3.918, "c": 7.875}, "sites": [["Sc", "1a", 0, 0, 0], ["Cr", "1d", 0.5, 0.5, 0.2251], ["O", "1b", 0, 0.5, 0.072], ["O", "1c", 0.5, 0, 0.1668], ["Cl", "1b", 0, 0.5, 0.435], ["Cl", "1c", 0.5, 0, 0.7661]], "relaxed_in": "r²SCAN+U+rVV10 (U = 1 eV on Cr)", "starting_structure": "a calculated one from the Open Quantum Materials Database"}, "ground_state": {"method": "r²SCAN+U+rVV10", "program": "dft", "energy_above_hull_meV_per_atom": 53, "magnetic_order": "ferromagnetic", "kind_of_order_is_decided_in_this_method": false}, "notes_on_the_results": {"notes": ["By Löwdin's projections, Cl1's p orbital along the axis of Vzz holds 1.93 electrons, and the two across it 1.74 each on average; Cl2's p orbital along the axis of Vzz holds 1.87 electrons, and the two across it 1.80 each on average. These counts move charge from anions to cations, so they compare only between sites with like neighbours, and to about 0.03 electron. In our tests an imbalance of under 0.2 electron followed the gradient poorly.", "The remaining notes are on the crystal's structure and ground state.", "The magnetic order is undecided, since the lowest states are too close to rank with confidence.", "The gap depends on the order: in r²SCAN+U+rVV10 and on the same k-points, another state, with opposed spins and no net moment, has a gap that is 0.06 eV wider."]}, "run_times": {"this_property": ["r²SCAN+U+rVV10 single point with electric field gradients (6 atoms, 384 k-points, spin-polarised): 53 s on 4 vCPUs (Intel Xeon).", "r²SCAN+U+rVV10 single point (6 atoms, 384 k-points, spin-polarised): 58 s on 4 vCPUs (Intel Xeon).", "Together these used 7.4 vCPU-minutes."]}}